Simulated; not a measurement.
{"formula": "Cu2MnGeTe4", "space_group": "I-42m", "property": "Bader charges", "method": {"name": "r²SCAN+rVV10, with Bader's analysis of the density", "program": "our DFT code", "known_error": "In our tests on over 100 crystals, our DFT code's and VASP's mean charges of an element differed by 0.01 e in the median, and by about 0.3 e at most, in perchlorates, where our DFT code's match a calculation with all the electrons."}, "notes": ["A Bader charge is not an oxidation state: in a salt it's usually smaller, and in an alloy it also counts how the atoms share the space.", "Our own script averages the atoms' charges, and gives any maximum of the density on a bond between two like atoms of a non-metal or metalloid to those atoms.", "The values leave out spin–orbit coupling.", "The remaining notes are on the crystal's structure and ground state.", "The ground state's band edges weren't searched for again with spin–orbit coupling, so its gap with that may be too wide. The ground state's two gaps alone don't show whether spin–orbit coupling has inverted the bands.", "r²SCAN+rVV10 can choose the wrong magnetic order, or give one to a crystal that really has none."], "caution": "The crystal's structure or ground state is in some doubt; see the notes after the results.", "structure": {"cell": {"a": 6.079, "c": 11.873}, "sites": [["Cu", "4d", 0, 0.5, 0.25], ["Mn", "2a", 0, 0, 0], ["Ge", "2b", 0, 0, 0.5], ["Te", "8i", 0.2433, 0.2433, 0.3658]], "relaxed_in": "r²SCAN+rVV10", "starting_structure": "a calculated one from the Materials Project"}, "values": {"mean_charges_e": {"Cu": 0.21, "Mn": 0.94, "Ge": 0.43, "Te": -0.44}, "mean_basin_volumes_Å3": {"Cu": 16.8, "Mn": 17.3, "Ge": 21.0, "Te": 36.9}}, "ground_state": {"method": "r²SCAN+rVV10", "program": "our DFT code", "energy_above_hull_meV_per_atom": 26, "magnetic_order": "antiferromagnetic"}, "notes_on_the_results": {"notes": ["The remaining notes are on the crystal's structure and ground state.", "Calculated moments can open a gap as narrow as this crystal's in one that is really a metal, as r²SCAN's do in TaSe₂, though a real gap may also be wider."]}, "run_times": {"this_property": ["Our DFT code, r²SCAN+rVV10 single point with Bader charges (16 atoms, 256 k-points, spin-polarised): 1.9 min on 16 vCPUs (AMD EPYC)."]}}